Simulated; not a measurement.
{"formula": "In2Te3", "space_group": "Imm2", "property": "spin–orbit splittings at the band edges", "method": {"name": "r²SCAN with spin–orbit coupling", "program": "dft", "known_error": "In our tests on 11 semiconductors with no atom heavier than tellurium, r²SCAN's split-off energies were typically 5% under the measured ones (in Carrier and Wei, arXiv:cond-mat/0403409), while its gaps are usually too narrow, and its spin splittings have had only one test against measurement (Sakano et al., arXiv:1205.3005)."}, "notes": ["The bands, and so the gap, were made self-consistent with spin–orbit coupling, with no atom moved.", "Coordinates of k are in the reciprocal axes of the conventional cell.", "The remaining notes are on the crystal's structure and ground state.", "Without spin–orbit coupling, a narrow gap in r²SCAN+rVV10 of a compound of Sb, Te, Hg or Tl can be too wide as well as too narrow."], "caution": "The crystal's structure or ground state is in some doubt; see the notes after the results.", "structure": {"cell": {"a": 4.377, "b": 13.178, "c": 6.247}, "sites": [["In", "4d", 0, 0.16, 0], ["Te", "2a", 0, 0, 0.2784], ["Te", "4d", 0, 0.3502, 0.2085]], "relaxed_in": "r²SCAN+rVV10", "starting_structure": "a calculated one from the Materials Project"}, "values": {"r²SCAN_gap_without_the_coupling_eV": 0.58, "r²SCAN_gap_with_the_coupling_eV": 0.55, "valence_top_at": "near k = (0, 0.02, 0)", "conduction_bottom_at": "near k = (0, 0.02, 0)", "valence_spin_splitting_meV": 7, "valence_spin_splitting_coefficient_α_eV_Å": 0.42, "conduction_spin_splitting_meV": 10, "conduction_spin_splitting_coefficient_α_eV_Å": 0.5}, "measured": ["Measured on In2Te3 (α, F-43m): band gap 1.1 eV (298 K).", "Measured on In2Te3 (F-43m): band gap 1.2 eV."], "ground_state": {"method": "r²SCAN+rVV10", "program": "dft", "energy_above_hull_meV_per_atom": 9, "magnetic_order": "none"}, "notes_on_the_results": {"notes": ["Without the coupling, neither edge is a threefold level that lies clear of the other bands, so no split-off energy is given.", "Spins at the valence edge: the band's two branches lie 6.6 meV apart. The edge lies 0.020 Å⁻¹ from Γ, where time reversal makes them meet, and 2.1 meV higher than the band there. Near Γ they part by 2αk, with a linear coefficient α of 0.42 eV Å along [1 0 0], 0.18 along [0 1 0], and next to nothing at right angles to both. The spins mix Rashba's pattern with Dresselhaus's. Their component along any one axis makes up at most 89% of their squared length, with each direction of k weighted by its splitting squared. By the same measure, Rashba's pattern makes up 82%. But the spin–orbit field that splits the branches keeps less to one axis than the spins do, since they follow it more fully along some axes than along others. The field's share, which is the largest α² over the sum of α² along α's three principal axes, is 85%, and counts as the overall share.", "Spins at the conduction edge: the band's two branches lie 9.9 meV apart. The edge lies 0.010 Å⁻¹ from Γ, where time reversal makes them meet, and 1.8 meV lower than the band there. Near Γ they part by 2αk, with a linear coefficient α of 0.50 eV Å along [0 1 0] and next to nothing across it. The spins keep mostly to one axis, along [1 0 0]. Their component along it makes up 100% of their squared length, with each direction of k weighted by its splitting squared. By the same measure, Rashba's pattern makes up 46%.", "The remaining notes are on the crystal's structure and ground state.", "The crystal lies 9 meV per atom above another structure of this formula, one from our own calculations in space group Cc."]}, "run_times": {"this_property": ["r²SCAN single point, 2 runs (5 atoms): 4 s (48 k-points) and 10 s (192 k-points) on 4 vCPUs (AMD EPYC).", "r²SCAN single point with band energies, 2 runs (5 atoms, 135 k-points): 8 s (bands at 15 k-points) and 11 s (bands at 110 k-points) on 4 vCPUs (AMD EPYC).", "r²SCAN+SOC single point with band energies (5 atoms, 72 k-points, with a search for the band edges over many further k-points): 14 s on 16 vCPUs (AMD EPYC).", "Together these used 5.9 vCPU-minutes."]}}